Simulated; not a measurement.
{"formula": "La3ZnGa3Ge2", "space_group": "P-62m", "property": "plasma frequency and Fermi velocity", "method": {"name": "r²SCAN", "program": "The DFT code and BoltzTraP2 26.3.1", "known_error": "In our tests on 28 metals, its plasma frequencies missed the measured ones by 13% in the median and were mostly too high, most of all in the magnets Fe and FeSn, at 1.7 and 2.6 times the measured."}, "notes": ["BoltzTraP2 interpolated the bands from 96 irreducible k-points. The sums over the Fermi surface are at 300 K, without spin–orbit coupling. The plasma frequency is Drude's, unscreened. All electrons are taken to have one mean free path λ, which isn't calculated. Correlations that make electrons heavier are left out."], "values": {"plasma_frequency_eV": 2.1, "rms_fermi_velocity_1e5_m_per_s": 3.81, "resistivity_times_mean_free_path_1e-16_ohm_m2": 46.3, "lowest_plasma_frequency_eV": 1.93, "highest_plasma_frequency_eV": 2.18, "resistivity_times_mean_free_path_along_best_axis_1e-16_ohm_m2": 43.5, "resistivity_times_mean_free_path_along_worst_axis_1e-16_ohm_m2": 53.0}, "structure": {"cell": {"a": 7.426, "c": 4.329}, "sites": [["La", "3f", 0.3994, 0, 0], ["Zn", "1a", 0, 0, 0], ["Ga", "3g", 0.7659, 0, 0.5], ["Ge", "2d", "1/3", "2/3", 0.5]], "relaxed_in": "r²SCAN", "starting_structure": "a calculated one from the Alexandria database"}, "ground_state": {"method": "r²SCAN", "program": "dft", "energy_above_hull_meV_per_atom": 152, "magnetic_order": "none"}, "notes_on_the_results": {"notes": ["The plasma frequency is 2.18 eV in the ab plane and 1.93 along c, with a root mean square of 2.10. On their own k-mesh, these sums have 0.27 states per eV and atom at the Fermi level.", "The resistivity times λ is 43.5 × 10⁻¹⁶ Ω m² in the ab plane and 53.0 along c, with a harmonic mean of 46.3."]}, "run_times": {"this_property": ["r²SCAN single point with band energies, 2 runs (9 atoms, 243 k-points): 26 s (bands at 48 k-points) and 83 s (bands at 96 k-points) on 4 vCPUs (Intel Xeon).", "r²SCAN single point with band energies (9 atoms, 243 k-points, bands at 320 k-points): 16 s on 16 vCPUs (AMD EPYC).", "BoltzTraP2, band interpolation and Boltzmann transport, 2 runs (9 atoms, 5 bands): 3 s (48 irreducible k-points) and 3 s (96 irreducible k-points) on 4 vCPUs (AMD EPYC).", "Together these used 12 vCPU-minutes."]}}